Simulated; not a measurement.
{"formula": "Lu2Mo3O12", "space_group": "P-42_1m", "property": "relaxed structure and formation energy", "method": {"name": "r²SCAN", "program": "dft", "known_error": "On oxides and halides in our tests, it missed measured formation enthalpies by 0.07 eV per atom and volumes by 1% on average. Its competing phases and elements may have used any of our builds. Put on one zero, their energies agreed within 0.13 meV per atom in nine of ten, but about one magnetic run in fifty ended in another state."}, "notes": ["A learned potential took the relaxation's first steps, and DFT finished it. No distortion of lower symmetry was looked for, except any that an order of spins or orbitals brings, so the crystal may be unstable against one.", "The hull is built from a list of measured and predicted phases of these elements, in the same method. Most of those were relaxed by a learned potential and then loosely by DFT, which in a few left the potential's cell as it was.", "In our tests the cohesive energies of 22 transition metals missed by 0.4 eV per atom on average, and a compound carries its elements' errors in proportion.", "A label such as Mo1 counts that element's sites, in the structure's order.", "The formation energy is relative to hcp Lu (ferromagnetic in r²SCAN, unlike the real metal; the moments lower that metal by about 25 meV per Lu atom), bcc Mo and O₂ molecules.", "In a wide-gap oxide of Ti, V, Nb, Ta, Mo or W, the gap in r²SCAN is typically 0 to 15% below the measured edge of absorption, by our tests."], "structure": {"cell": {"a": 7.267, "c": 10.44}, "sites": [["Lu", "4e", 0.1851, 0.6851, 0.2613], ["Mo", "2a", 0, 0, 0], ["Mo", "4e", 0.2058, 0.7058, 0.6443], ["O", "4e", 0.1932, 0.6932, 0.4768], ["O", "4e", 0.3746, 0.8746, 0.691], ["O", "8f", 0.0082, 0.2244, 0.7046], ["O", "8f", 0.0404, 0.8069, 0.098]], "relaxed_in": "r²SCAN", "before_relaxation": {"source": "a guess, made by putting other elements into another crystal's structure, and relaxing or resizing it with learned potentials", "space_group": "P-42_1m", "cell": {"a": 7.308, "c": 10.474}, "sites": [["Lu", "4e", 0.1855, 0.6855, 0.2619], ["Mo", "2a", 0, 0, 0], ["Mo", "4e", 0.2063, 0.7063, 0.6443], ["O", "4e", 0.1942, 0.6942, 0.4773], ["O", "4e", 0.3743, 0.8743, 0.6923], ["O", "8f", 0.0073, 0.2255, 0.7038], ["O", "8f", 0.0456, 0.8095, 0.0983]]}}, "values": {"formation_energy_eV_per_atom": -2.691, "energy_above_hull_meV_per_atom": 13, "cohesive_energy_eV_per_atom": 6.2, "band_gap_eV": 3.92, "gap_is_direct": false, "least_direct_gap_eV": 3.96, "density_g_per_cm3": 5.0, "volume_Å3_per_atom": 16.21, "magnetic_order": "none", "dimensions_of_bonding": 3, "is_polar": false, "nearest_neighbours_Å": {"Mo–O": 1.75, "Lu–O": 2.19}, "neighbours": {"Lu": "7 O at 2.19 to 2.35 Å", "Mo1 and Mo2": "4 O at 1.75 to 1.80 Å [MoO₄ tetrahedron]", "O1, O3 and O4": "1 Mo at 1.75 to 1.76 Å and 1 Lu at 2.19 to 2.28 Å", "O2": "1 Mo at 1.80 Å and 2 Lu at 2.35 Å"}, "shortest_distances_of_other_pairs_Å": {"Lu–Mo": 3.71, "Lu–Lu": 3.8}, "lowest_mixture_of_other_formulas": [{"formula": "Lu2Mo4O15", "space_group": "P2_1/c", "share_of_atoms": 0.824, "formation_energy_eV_per_atom": -2.585, "structure_is_from": "the Materials Project"}, {"formula": "Lu2MoO6", "space_group": "C2/c", "share_of_atoms": 0.176, "formation_energy_eV_per_atom": -3.163, "structure_is_from": "the Materials Project"}], "energy_above_that_mixture_meV_per_atom": -4}, "notes_on_the_results": {"notes": ["Through its 7 O, Lu shares an edge with 1 Lu, and corners with 7 Mo. Through its 4 O, Mo1 shares corners with 4 Lu. Through its 4 O, Mo2 shares corners with 5 Lu.", "The crystal lies 13 meV per atom above another structure of this formula, one from the Materials Project in space group Pbcn. That structure has a formation energy of −2.704 eV per atom and 19.9 Å³ per atom, and is listed with 68 atoms in its primitive cell. On its own mesh of k-points, that structure's gap is 4.4 eV in r²SCAN.", "The relaxed crystal is itself among the listed phases, one built by analogy with a form of Ho₂Mo₃O₁₂.", "No moments survive from a start with parallel spins.", "The band gap is indirect, from a point near k = (0.33, 0.33, 0.5) to Γ. The least direct gap lies at Γ. Here k is in the reciprocal axes of the conventional cell."]}, "run_times": {"relaxation_and_ground_state": ["The learned potential PET-MAD, first guess at the structure, which DFT may not use (34 atoms): 16 s on 4 vCPUs (AMD EPYC).", "r²SCAN single point, 2 runs (34 atoms): 15 s (36 k-points, spin-polarised) and 18 s (72 k-points) on 16 vCPUs (AMD EPYC).", "r²SCAN relaxation (34 atoms, 36 k-points, 5 steps): 19 s on 16 vCPUs (AMD EPYC).", "r²SCAN single point with band energies, 2 runs (34 atoms, 36 k-points): 15 s (bands at 14 k-points) and 24 s (bands at 30 k-points) on 16 vCPUs (AMD EPYC).", "Together these used 25 vCPU-minutes."]}}